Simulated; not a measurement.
{"material": "amorphous SiO₂/largely crystalline HfO₂ with an oxide layer of 50% Ca and 50% Po", "family": "dipole layers between amorphous silica and largely crystalline hafnia", "design": {"dopant": "Ca", "codopant": "Po", "share": 50}, "added_cations_1e14_per_cm2": {"Ca": 3.63, "Po": 3.63}, "method": "Learned potentials made this structure. NEP89 quenched the two films, and PET-MAD relaxed them, and then, with every mass set to 25 u, melted the middle of the stack at 5000 K, held it at 3200 K for 4.5 ps, cooled it to 1400 K in 9 ps and then to 100 K, and relaxed it. r²SCAN at 500 eV (PAW, Γ point, dipole correction) then relaxed it for up to 12 steps, towards 0.12 eV/Å. Atoms tagged 0 stayed where the potentials put them, and those tagged 2 moved as one body. The undoped stacks' and crystalline oxides' values were calculated beforehand in the DFT code, with the same PAW files. A threshold shift is the vacuum step of a blank, which is the same stack with a layer of HfO₂, less this stack's.", "check_against_measurements": "This method missed its check: for six elements, differences between mean shifts were 0.32 V off, where 0.25 was allowed and predicting no change gives 0.44. That supports a large change's direction, and not its size. The other quantities are unchecked. No measured shift was compared for Ca. No measured shift was compared for Po.", "limits": "There is no silicon channel, gate metal or fixed charge, and the layer was put at the interface by hand. The potentials have no explicit long-range electrostatics. PET-MAD's energies favour large dipoles more than r²SCAN's do, so it probably exaggerates differences between layers. The slab's free faces can set its gap. The melt's height is fixed by an assumed volume for each oxide, which the added thickness mostly repeats.", "note": "This is one small glass. Its step scatters from glass to glass by 0.6 to 1.2 V, depending on the layer, so only the mean of many is a prediction. A state's shares are as the DFT code divides it among the atoms, and another division would give other shares.", "zero_of_the_shifts": "The blank only adds HfO₂ to HfO₂, which should shift nothing, yet its vacuum step lies 0.26 ± 0.05 V from that of the stack with no layer, for an unknown cause. So the zero of these shifts is unsure by about that much, and those from the blank were mostly more negative than the measured ones.", "threshold_shift_of_all_cells_V": {"mean": -0.968, "standard_error": 0.074, "cells": 127, "mean_from_the_stack_with_no_layer": -0.707}, "r2SCAN": {"vacuum_step_hafnia_less_silica_eV": -0.333, "slab_gap_eV": 3.66, "highest_filled_state_shares": {"O": 0.94, "Si": 0.0, "Hf": 0.04, "Po": 0.02, "Ca": 0.0}, "lowest_empty_state_shares": {"O": 0.49, "Si": 0.02, "Hf": 0.0, "Po": 0.46, "Ca": 0.03}, "threshold_shift_V": -1.255, "largest_force_left_eV_per_angstrom": 0.06, "dopants": {"Ca": {"effective_coordination_number": 4.73, "oxygen_bond_angstrom": 2.349, "share_of_its_oxygens_on_Si": 0.61, "share_of_its_oxygens_on_Hf": 0.28}, "Po": {"effective_coordination_number": 3.36, "oxygen_bond_angstrom": 2.068, "share_of_its_oxygens_on_Si": 0.29, "share_of_its_oxygens_on_Hf": 0.5}}, "Si_O_Si_bridges": 40, "oxygens_on_one_Si": 15, "O_O_bonds": 0}, "structure_from_the_learned_potentials": {"cell_angstrom": [10.5, 10.5, 29.0], "elements": "O Si O O Si O O O O O O O Si Si O O Si Si O O Si O O O O O O Si Si O Si Si O Si Si Si O Si O O O Si Si O O O O O Si Si O O Si Si O O O O O O Si O O O O Si O O O O Si O O O O Hf O O Hf O O O O O O O Hf O O O O O O Hf O O O O Hf O O O Hf Hf O O Hf Hf O O O O O O O O Hf O Hf O Hf Hf O Hf O Hf O Hf O Hf Hf O Hf O O Hf O Hf Hf O O Hf O Hf Po O O Ca O O O O O O Po Ca Po Ca Ca O O O O Po", "tags": "11101010001001110000010010011111101100010101111100010010000101001011001012222211221111222121212211221211112221111112122212222121211121212221121111111111111111111111", "positions_angstrom": [[2.235, 4.977, 10.083], [4.986, 7.565, 14.79], [9.902, 8.593, 9.82], [10.174, 3.996, 5.166], [8.496, 3.059, 16.379], [6.128, 1.006, 5.644], [5.97, 1.483, 10.439], [4.032, 7.667, 8.267], [0.287, 7.834, 7.481], [8.171, 8.088, 7.831], [5.652, 6.652, 12.078], [9.475, 1.37, 5.557], [5.433, 10.312, 6.538], [3.616, 4.439, 9.48], [9.049, 6.006, 18.208], [8.143, 2.49, 11.812], [9.619, 8.668, 8.231], [2.504, 10.096, 6.799], [2.319, 4.42, 5.544], [2.261, 8.677, 5.997], [0.765, 8.012, 5.937], [6.868, 7.108, 9.866], [1.303, 0.606, 6.426], [10.314, 9.224, 5.326], [5.736, 3.338, 12.315], [5.412, 8.695, 6.22], [7.575, 3.194, 5.468], [7.323, 3.875, 12.171], [6.05, 5.944, 10.745], [3.967, 3.018, 10.19], [6.169, 5.2, 16.219], [7.66, 1.133, 11.126], [10.304, 3.95, 9.667], [4.936, 7.294, 6.963], [4.799, 2.361, 11.401], [0.762, 4.746, 10.704], [6.409, 2.52, 7.77], [6.594, 1.3, 8.831], [6.242, 6.45, 7.41], [3.943, 1.366, 12.288], [8.523, 5.543, 8.389], [0.495, 7.77, 10.704], [10.264, 0.127, 6.21], [8.047, 1.026, 9.529], [0.853, 4.049, 12.117], [6.123, 2.386, 18.193], [6.062, 6.336, 15.089], [4.828, 5.432, 9.809], [9.132, 2.937, 5.874], [0.816, 5.0, 5.798], [6.099, 10.469, 8.021], [1.981, 7.901, 10.094], [6.217, 2.586, 6.145], [9.75, 4.507, 8.263], [3.521, 7.095, 14.251], [9.269, 3.171, 7.478], [0.504, 5.069, 7.396], [4.152, 6.164, 6.086], [0.719, 6.55, 5.234], [4.114, 9.113, 10.587], [3.755, 4.588, 6.317], [3.09, 10.079, 14.383], [2.544, 9.824, 8.391], [3.454, 4.271, 7.881], [0.488, 8.19, 12.267], [7.463, 6.754, 8.403], [8.646, 2.883, 18.03], [7.635, 10.363, 12.038], [3.888, 0.28, 6.397], [4.923, 3.544, 5.818], [3.24, 8.655, 9.337], [9.679, 10.195, 7.673], [8.943, 0.755, 20.064], [2.629, 2.445, 21.814], [10.404, 2.437, 22.009], [4.034, 7.687, 22.304], [2.662, 0.688, 23.765], [7.913, 0.689, 23.766], [2.89, 9.592, 16.387], [0.858, 2.577, 18.153], [10.397, 5.934, 22.014], [7.907, 4.188, 23.78], [3.627, 2.481, 18.31], [6.452, 0.673, 20.014], [1.237, 0.467, 19.403], [3.736, 4.203, 20.19], [9.28, 4.184, 22.305], [2.657, 4.186, 23.775], [0.223, 0.682, 23.824], [6.264, 9.508, 18.148], [2.621, 5.931, 21.817], [3.794, 5.959, 18.257], [7.871, 5.932, 21.819], [7.67, 5.921, 19.68], [7.88, 2.448, 21.819], [10.404, 9.432, 22.006], [1.332, 0.416, 16.311], [0.074, 5.905, 14.26], [1.371, 2.436, 23.397], [7.91, 7.685, 23.77], [1.094, 5.89, 17.996], [5.469, 7.692, 23.834], [5.069, 7.728, 18.397], [10.337, 7.598, 18.52], [8.792, 8.271, 14.59], [1.988, 3.878, 14.867], [4.033, 4.188, 22.304], [6.622, 2.44, 23.401], [5.15, 9.436, 22.013], [6.476, 4.262, 19.847], [3.764, 9.424, 18.317], [9.039, 7.679, 20.186], [6.329, 5.906, 17.745], [5.706, 8.739, 13.973], [3.803, 7.683, 20.138], [0.219, 7.685, 23.829], [4.915, 4.071, 18.491], [5.473, 0.688, 23.827], [9.285, 7.683, 22.302], [5.466, 4.188, 23.833], [7.727, 9.491, 19.632], [4.039, 0.69, 22.301], [2.658, 7.685, 23.772], [6.617, 5.937, 23.405], [5.154, 2.44, 22.012], [7.562, 2.4, 19.725], [5.147, 5.94, 22.018], [2.356, 9.284, 19.729], [2.628, 9.435, 21.816], [2.402, 5.9, 19.712], [10.286, 4.305, 18.439], [9.17, 9.226, 18.143], [1.37, 9.432, 23.397], [9.05, 4.205, 20.155], [7.88, 9.435, 21.817], [2.263, 2.394, 19.707], [0.216, 4.184, 23.831], [9.29, 0.684, 22.299], [6.62, 9.437, 23.399], [3.673, 0.677, 20.176], [5.896, 1.208, 14.346], [1.366, 5.932, 23.401], [6.543, 7.606, 19.779], [4.999, 0.711, 18.524], [9.166, 6.953, 13.217], [1.238, 4.213, 19.932], [4.763, 4.397, 16.4], [2.773, 5.629, 15.978], [8.153, 4.663, 13.284], [0.03, 6.215, 10.716], [7.175, 4.76, 10.815], [1.452, 8.696, 17.738], [4.48, 8.017, 16.349], [7.304, 4.083, 15.99], [0.18, 3.822, 14.134], [6.025, 8.786, 11.695], [10.428, 0.728, 17.719], [2.853, 8.556, 12.666], [7.499, 10.242, 14.569], [9.884, 3.963, 16.265], [4.234, 0.56, 16.53], [8.617, 1.624, 15.698], [1.193, 7.61, 20.051], [4.006, 1.496, 14.504]]}, "structure_after_r2SCAN": {"cell_angstrom": [10.5, 10.5, 29.0], "elements": "O Si O O Si O O O O O O O Si Si O O Si Si O O Si O O O O O O Si Si O Si Si O Si Si Si O Si O O O Si Si O O O O O Si Si O O Si Si O O O O O O Si O O O O Si O O O O Si O O O O Hf O O Hf O O O O O O O Hf O O O O O O Hf O O O O Hf O O O Hf Hf O O Hf Hf O O O O O O O O Hf O Hf O Hf Hf O Hf O Hf O Hf O Hf Hf O Hf O O Hf O Hf Hf O O Hf O Hf Po O O Ca O O O O O O Po Ca Po Ca Ca O O O O Po", "tags": "11101010001001110000010010011111101100010101111100010010000101001011001012222211221111222121212211221211112221111112122212222121211121212221121111111111111111111111", "positions_angstrom": [[2.206, 4.933, 10.092], [4.521, 7.597, 14.609], [9.872, 8.59, 9.817], [10.174, 3.996, 5.166], [7.98, 3.094, 16.147], [6.128, 1.006, 5.644], [5.943, 1.458, 10.425], [4.032, 7.667, 8.267], [0.287, 7.834, 7.481], [8.171, 8.088, 7.831], [5.852, 6.547, 12.126], [9.475, 1.37, 5.557], [5.433, 10.312, 6.538], [3.598, 4.447, 9.48], [8.434, 6.038, 17.977], [8.088, 2.436, 11.849], [9.619, 8.668, 8.231], [2.504, 10.096, 6.799], [2.319, 4.42, 5.544], [2.261, 8.677, 5.997], [0.765, 8.012, 5.937], [6.873, 7.066, 9.868], [1.303, 0.606, 6.426], [10.314, 9.224, 5.326], [5.672, 3.284, 12.3], [5.412, 8.695, 6.22], [7.575, 3.194, 5.468], [7.244, 3.827, 12.129], [6.069, 5.884, 10.731], [3.99, 3.016, 10.126], [5.652, 5.211, 16.027], [7.601, 1.092, 11.136], [10.279, 3.935, 9.667], [4.936, 7.294, 6.963], [4.739, 2.32, 11.365], [0.73, 4.726, 10.714], [6.409, 2.52, 7.77], [6.594, 1.3, 8.831], [6.242, 6.45, 7.41], [3.814, 1.353, 12.196], [8.523, 5.543, 8.389], [0.454, 7.764, 10.707], [10.264, 0.127, 6.21], [8.034, 1.016, 9.546], [0.758, 4.055, 12.139], [5.52, 2.411, 17.977], [5.61, 6.412, 14.965], [4.76, 5.487, 9.864], [9.132, 2.937, 5.874], [0.816, 5.0, 5.798], [6.099, 10.469, 8.021], [1.952, 7.95, 10.12], [6.217, 2.586, 6.145], [9.75, 4.507, 8.263], [3.15, 7.098, 13.907], [9.269, 3.171, 7.478], [0.504, 5.069, 7.396], [4.152, 6.164, 6.086], [0.719, 6.55, 5.234], [4.122, 9.123, 10.543], [3.755, 4.588, 6.317], [2.625, 10.228, 14.224], [2.544, 9.824, 8.391], [3.454, 4.271, 7.881], [0.358, 8.202, 12.256], [7.463, 6.754, 8.403], [8.057, 2.914, 17.79], [7.525, 10.319, 12.037], [3.888, 0.28, 6.397], [4.923, 3.544, 5.818], [3.226, 8.649, 9.321], [9.679, 10.195, 7.673], [8.33, 0.791, 19.802], [1.972, 2.481, 21.582], [9.747, 2.473, 21.777], [3.377, 7.723, 22.072], [2.005, 0.724, 23.533], [7.256, 0.725, 23.534], [2.267, 9.695, 16.179], [0.218, 2.601, 17.954], [9.74, 5.97, 21.781], [7.25, 4.224, 23.548], [3.013, 2.517, 18.093], [5.843, 0.7, 19.801], [0.614, 0.498, 19.192], [3.101, 4.249, 19.949], [8.624, 4.22, 22.073], [2.001, 4.222, 23.543], [-0.434, 0.718, 23.592], [5.644, 9.531, 17.925], [1.964, 5.967, 21.585], [3.192, 5.99, 18.012], [7.214, 5.968, 21.587], [7.046, 5.947, 19.451], [7.223, 2.484, 21.587], [9.747, 9.468, 21.774], [0.754, 0.52, 16.119], [-0.088, 5.881, 14.244], [0.714, 2.472, 23.165], [7.253, 7.721, 23.538], [0.486, 5.937, 17.776], [4.812, 7.728, 23.602], [4.436, 7.768, 18.185], [9.709, 7.64, 18.268], [8.533, 8.225, 14.476], [1.637, 3.799, 14.93], [3.377, 4.224, 22.072], [5.965, 2.476, 23.169], [4.493, 9.472, 21.781], [5.843, 4.287, 19.638], [3.134, 9.469, 18.089], [8.401, 7.724, 19.937], [5.761, 5.894, 17.557], [5.252, 8.797, 13.827], [3.16, 7.719, 19.894], [-0.438, 7.721, 23.597], [4.309, 4.099, 18.274], [4.816, 0.724, 23.595], [8.628, 7.719, 22.07], [4.81, 4.224, 23.601], [7.108, 9.511, 19.398], [3.382, 0.726, 22.069], [2.001, 7.721, 23.54], [5.96, 5.973, 23.173], [4.498, 2.476, 21.78], [6.955, 2.436, 19.494], [4.49, 5.976, 21.786], [1.718, 9.322, 19.512], [1.971, 9.471, 21.584], [1.781, 5.944, 19.477], [9.691, 4.353, 18.233], [8.524, 9.265, 17.876], [0.713, 9.468, 23.165], [8.412, 4.233, 19.917], [7.223, 9.471, 21.585], [1.642, 2.436, 19.482], [-0.441, 4.22, 23.599], [8.634, 0.72, 22.067], [5.963, 9.473, 23.167], [3.043, 0.712, 19.954], [5.577, 1.185, 14.393], [0.709, 5.968, 23.169], [5.901, 7.627, 19.552], [4.395, 0.742, 18.345], [9.066, 6.932, 13.156], [0.611, 4.265, 19.722], [4.238, 4.424, 16.157], [2.271, 5.759, 15.737], [8.07, 4.67, 13.205], [0.026, 6.208, 10.682], [7.109, 4.622, 10.709], [0.811, 8.755, 17.481], [3.861, 8.027, 16.111], [6.77, 4.084, 15.734], [-0.105, 3.77, 14.088], [5.97, 8.701, 11.684], [9.822, 0.764, 17.514], [2.724, 8.816, 12.51], [7.157, 10.215, 14.551], [9.352, 4.018, 16.038], [3.675, 0.628, 16.364], [8.222, 1.646, 15.506], [0.552, 7.659, 19.808], [3.7, 1.557, 14.435]]}, "run_times": ["melt and quench of 2 cells with the learned potential PET-MAD, 64 runs (164 atoms): 1,978 to 8,835 s each on 4 vCPUs (AMD EPYC, Intel Xeon).", "r²SCAN relaxation, 127 runs (164 atoms): 495 to 2,556 s each on 16 vCPUs (AMD EPYC, Intel Xeon).", "HSE06 single point, 4 runs (164 atoms): 1,406 to 2,789 s each on 16 vCPUs (Intel Xeon)."]}